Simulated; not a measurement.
{"formula": "Na2MgCl4", "space_group": "Pbam", "property": "surface energy and band edges", "of": {"face": "(1 1 1)", "termination": "2 Cl, with Na at 0.15 Å beneath it as cut"}, "method": {"name": "r²SCAN on a slab, with HSE06 for the band edges that are marked so", "program": "dft", "known_error": "In our tests on ten faces, ionisation energies were on average 0.4 eV off in HSE06 and 0.8 in r²SCAN, and up to 1.1 and 1.7 too low (MgO), and seven faces' affinities 0.3 and 0.4 eV off on average, and up to 0.9 and 1.2; the surface energy is untested."}, "notes": ["The band edges are the crystal's own, and leave out the face's states in the gap.", "The cut breaks 10.3 Na–Cl (2.78 to 3.43 Å) and 4.1 Mg–Cl (2.56 Å) bonds per nm², for the two new faces together.", "The slab is bare and stoichiometric. A learned potential (PET-OMat) chose its cut and starting positions, from which r²SCAN relaxed it, with its middle held. A reconstruction may have been missed.", "The remaining notes are on the crystal's structure and ground state.", "The gap of a halide in r²SCAN is typically 25 to 35% too narrow, by our tests."], "caution": "The crystal's structure or ground state is in some doubt; see the notes after the results.", "values": {"surface_energy_J_per_m2": 0.26, "ionisation_energy_eV": 7.49, "electron_affinity_eV": 1.69, "ionisation_energy_hse06_eV": 8.07, "electron_affinity_hse06_eV": 1.67, "gap_at_face_eV": 5.5, "filled_surface_states_above_valence_top_eV": 0.3, "tensile_surface_stress_averaged_over_directions_N_per_m": 0.1, "outer_atoms_move_out_from_slab_middle_A": {"Cl": {"least": -0.2, "greatest": 0.11}}}, "structure": {"cell": {"a": 6.88, "b": 11.881, "c": 3.799}, "sites": [["Na", "4g", 0.0838, 0.3193, 0], ["Mg", "2b", 0, 0, 0.5], ["Cl", "4g", 0.2373, 0.0443, 0], ["Cl", "4h", 0.1218, 0.8046, 0.5]], "relaxed_in": "r²SCAN", "starting_structure": "a calculated one from the Materials Project", "slab": {"atoms": 84, "thickness_A": 19.2, "surface_cell": {"a": 7.86, "b": 12.47, "gamma": 81.5}}}, "ground_state": {"method": "r²SCAN", "program": "dft", "energy_above_hull_meV_per_atom": 8, "magnetic_order": "none"}, "notes_on_the_results": {"notes": ["The remaining notes are on the crystal's structure and ground state.", "Learned potentials relaxed some other structures of this formula and put them higher, and DFT didn't calculate them, so one may still be lower."]}, "run_times": {"this_property": ["The learned potential PET-OMat, first guess at the structure, which DFT may not use (14 atoms): 9 s on 4 vCPUs (AMD EPYC).", "The learned potential PET-OMat, screening and relaxations of candidate slabs, 3 runs (at most 128 atoms): from 50 s (1 face) to 8.8 min (12 faces) on 16 vCPUs, summing to 11 min.", "r²SCAN relaxation in a fixed cell (56 atoms, 6 k-points, cell with vacuum, 5 steps): 24 s on 16 vCPUs (AMD EPYC).", "r²SCAN single point (56 atoms, 6 k-points, cell with vacuum): 3 s on one H100 GPU.", "r²SCAN single point, 2 runs (14 atoms): 6 s (54 k-points) and 12 s (48 k-points) on 4 vCPUs (Intel Xeon 6975P-C).", "r²SCAN relaxation in a fixed cell, 6 runs (cell with vacuum): from 9 s (14 atoms, 15 k-points, 4 steps) to 45 s (84 atoms, 6 k-points, 4 steps) on 16 vCPUs (AMD EPYC), summing to 2.1 min.", "r²SCAN relaxation in a fixed cell (14 atoms, 15 k-points, cell with vacuum, 4 steps): 20 s on 4 vCPUs (AMD EPYC).", "r²SCAN single point, 5 runs (cell with vacuum): from 9 s (56 atoms, 2 k-points) to 31 s (84 atoms, 6 k-points) on 16 vCPUs (AMD EPYC), summing to 85 s.", "r²SCAN single point, 8 runs: from 10 s (14 atoms, 48 k-points) to 37 s (28 atoms, 12 k-points, cell with vacuum) on 4 vCPUs (AMD EPYC), summing to 2.8 min.", "r²SCAN single point with band energies, 4 runs (cell with vacuum): from 19 s (28 atoms, 18 k-points, bands at 26 k-points) to 93 s (84 atoms, 6 k-points, bands at 17 k-points) on 16 vCPUs (AMD EPYC), summing to 3.0 min.", "r²SCAN single point with band energies, 2 runs (14 atoms, bands at 1 k-point): 6 s (20 k-points) and 7 s (30 k-points) on 4 vCPUs (AMD EPYC).", "HSE06 single point with band energies (14 atoms, 20 k-points, bands at 2 k-points): 12 s on 16 vCPUs (AMD EPYC).", "HSE06 single point, 4 runs (cell with vacuum): from 15 s (14 atoms, 8 k-points) to 78 s (28 atoms, 8 k-points) on 16 vCPUs (AMD EPYC), summing to 2.6 min.", "Together these used 5.7 vCPU-hours and 3 s of an H100.", "These runs were for 4 cuts of its faces together."]}}